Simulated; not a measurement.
{"formula": "TaIrSe4", "space_group": "Cm", "property": "Mössbauer parameters", "of": {"nucleus": "193Ir"}, "method": {"name": "r²SCAN+rVV10", "program": "dft", "known_error": "These runs use's own PAW data, which differ from the ground state's."}, "notes": ["Spin–orbit coupling is left out, which can move the gradients at and beside Ir and Ta. In our tests it moved some heavy elements' by next to nothing, and Bi's in Bi₂Se₃ by over half.", "The remaining notes are on the crystal's structure and ground state.", "With spin–orbit coupling a gap in r²SCAN+rVV10 is usually too narrow, so it needn't be nearer the real one than the gap without."], "caution": "The crystal's structure or ground state is in some doubt; see the notes after the results.", "values": {"sites": {"Ir": {"isomer_shift_mm_per_s": -0.62, "quadrupole_splitting_mm_per_s": 1.94, "Vzz_1e21_V_per_m2": 12.1, "asymmetry": 0.47, "Vzz_axis": "at 74° to its shortest bond (to Se)"}}}, "structure": {"cell": {"a": 12.976, "b": 3.595, "c": 5.847, "beta": 104.41}, "sites": [["Ir", "2a", 0, 0, 0], ["Ta", "2a", 0.4908, 0, 0.598], ["Se", "2a", 0.1027, 0, 0.4283], ["Se", "2a", 0.394, 0, 0.1318], ["Se", "2a", 0.6336, 0, 0.9621], ["Se", "2a", 0.8543, 0, 0.6221]], "relaxed_in": "r²SCAN+rVV10", "starting_structure": "a calculated one from the Alexandria database"}, "ground_state": {"method": "r²SCAN+rVV10", "program": "dft", "energy_above_hull_meV_per_atom": 10, "magnetic_order": "none"}, "notes_on_the_results": {"notes": ["The parameters are for atoms at rest. Velocities are for the γ ray of 73 keV. The splitting has the sign of eQVzz, for the ground level's tabulated quadrupole moment Q of +751 mb (Stone, IAEA, INDC(NDS)-0833, 2021).", "By Löwdin's projections in the DFT code, Ir's d orbitals hold 7.84 electrons, and dxy + dx²−y² − (dxz + dyz)/2 − dz² is +0.12, with z along the axis of Vzz. These counts move charge from anions to cations, so they compare only between sites with like neighbours, and to about 0.03 electron. A positive imbalance makes Vzz more positive, but uneven p orbitals, which aren't counted, often outweigh it.", "The isomer shift is against Ir metal, from the density at the nucleus by a straight line that is fitted to the measured shifts of 7 sites. So few sites make the known error itself unsure, and five of them are complex ions, which we calculated in salts of our own choice.", "The remaining notes are on the crystal's structure and ground state.", "The crystal lies 10 meV per atom above another structure of this formula, one built by analogy with a form of TaIrTe₄, in space group Pmn2_1.", "At its size, the gap in r²SCAN+rVV10 is typically 20 to 40% too narrow, by our tests, and can be under half the real one."]}, "run_times": {"this_property": ["r²SCAN+rVV10 single point with electric field gradients (6 atoms, 336 k-points): 1.9 min on 4 vCPUs (Intel Xeon).", "r²SCAN+rVV10 single point (6 atoms, 336 k-points): 37 s on 4 vCPUs (AMD EPYC).", "Together these used 9.9 vCPU-minutes."]}}